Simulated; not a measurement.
{"formula": "AgUVO6", "space_group": "P2_1/c", "property": "orbital make-up of the electronic states", "method": {"name": "r²SCAN, with Löwdin's projections of the states", "program": "our DFT code", "known_error": "In our tests on 61 crystals, our DFT code and VASP agreed within 0.05 eV on a centre and 1 point on a share nine times in ten, but another choice of orbitals often changes a share by 10 to 60% of itself, and typically moves a centre by 0.1 eV, or by 0.3 for an early metal's d and 0.7 for a metal's p."}, "notes": ["Our DFT code projects the states on free atoms' orbitals, made orthogonal by Löwdin's method, and our own script averages over energy, so counts and shares are approximate.", "A shell's centre is the mean energy of the middle 80% of its filled states, over all its element's atoms, and its marks are the means around their 10% and 90% points. Its count includes its share of the bonds, so a formally empty shell has one too.", "What a shell has below the lowest energy that is counted, as in the 2s bands of N, O and F, is left out, so its count can be short.", "Energies are from the valence-band top, and states are counted down to −12 eV. A shell may have gaps between its marks, so its centre is a mean and needn't be a level. Weight in a distant band can pull a mark far out, and the centre too.", "In reality the 5f states of U are much changed by spin–orbit coupling and by correlation, which are left out, so their figures are only a rough guide.", "The shares of the highest filled and the lowest empty state are means over any states that are degenerate with them. Those within 0.3 eV can differ, since a flatter band nearby can outweigh that state.", "The rest of the states lies in shells that aren't named, such as most elements' outer s, or in no orbital, as between the atoms. Most metals' empty p shells aren't projected on, so their neighbours' counts and shares take in part of that weight.", "The d shell of U is wide enough to take in part of the neighbours' states, so its weight in the filled states can be too high.", "The remaining notes are on the crystal's structure and ground state.", "Where empty 5f levels set the gap, that in r²SCAN can be far narrower than a hybrid functional's, and we haven't tested it against measurement.", "With spin–orbit coupling a gap in r²SCAN is usually too narrow, so it needn't be nearer the real one than the gap without."], "caution": "The crystal's structure or ground state is in some doubt; see the notes after the results.", "structure": {"cell": {"a": 6.083, "b": 8.304, "c": 10.442, "beta": 95.39}, "sites": [["Ag", "4e", 0.0228, 0.2161, 0.3206], ["U", "4e", 0.4885, 0.0197, 0.1839], ["V", "4e", 0.3686, 0.6494, 0.9617], ["O", "4e", 0.1166, 0.6398, 0.9964], ["O", "4e", 0.2053, 0.0869, 0.1557], ["O", "4e", 0.2274, 0.0491, 0.7832], ["O", "4e", 0.3745, 0.71, 0.7924], ["O", "4e", 0.4501, 0.0615, 0.3989], ["O", "4e", 0.4539, 0.6525, 0.5089]], "relaxed_in": "r²SCAN", "starting_structure": "a measured one from the Crystallography Open Database"}, "values": {"filled_shells": {"Ag 4d": {"electrons_per_atom": 9.9, "centre_eV": -0.95, "lower_mark_eV": -2.8, "upper_mark_eV": -0.2}, "U 6d": {"electrons_per_atom": 1.6, "centre_eV": -3.96, "lower_mark_eV": -4.9, "upper_mark_eV": -2.3}, "U 5f": {"electrons_per_atom": 2.5, "centre_eV": -2.27, "lower_mark_eV": -3.8, "upper_mark_eV": -0.5}, "V 3d": {"electrons_per_atom": 2.9, "centre_eV": -3.88, "lower_mark_eV": -4.9, "upper_mark_eV": -1.7}, "O 2p": {"electrons_per_atom": 4.6, "centre_eV": -2.92, "lower_mark_eV": -4.6, "upper_mark_eV": -1.0}}, "shares_within_0.3_eV_of_the_valence_band_top_percent": {"Ag 4d": 59, "O 2p": 29, "U 5f": 6, "V 3d": 2, "U 6d": 1, "the rest": 3}, "shares_within_0.3_eV_of_the_conduction_band_bottom_percent": {"U 5f": 81, "V 3d": 13, "O 2p": 5, "the rest": 1}, "shares_of_the_highest_filled_state_percent": {"O 2p": 40, "Ag 4d": 38, "U 5f": 16, "V 3d": 1, "the rest": 5}, "shares_of_the_lowest_empty_state_percent": {"U 5f": 59, "V 3d": 31, "O 2p": 9, "U 6d": 1, "the rest": 2}}, "ground_state": {"method": "r²SCAN", "program": "our DFT code", "energy_above_hull_meV_per_atom": 0, "magnetic_order": "none"}, "notes_on_the_results": {"notes": ["The remaining notes are on the crystal's structure and ground state.", "The ground state's band edges weren't searched for again with spin–orbit coupling, so its gap with that may be too wide."]}, "run_times": {"this_property": ["Our DFT code, r²SCAN single point with density of states (36 atoms, 36 k-points, 378-point k-mesh for the density of states): 2.1 min on 16 vCPUs (AMD EPYC)."]}}